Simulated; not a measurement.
{"step": "SiCl2N(CH3)2* → SiClN(CH3)2* + Cl*", "face": "tetragonal MoSi₂(112)", "about": "Part of a network of reactions for the thermal atomic layer deposition of MoSi2 on itself. The slab was cut from the crystal at rev-vdW-DF2's lattice (a = 3.215, c = 7.867 Å), and is 8.3 Å thick, with its lowest 57% of atoms held and Si outermost. In rev-vdW-DF2 it had the lowest surface energy of 19 endings of 9 low-index faces that aren't polar, each in its smallest cell, at chemical potentials midway between those of the film's equilibria with its two neighbouring solids. In rev-vdW-DF2's tests of this slab with Cl, CO and an adatom, a finer k-mesh than the energies' moved an energy of adsorption by up to 0.02 eV (1.8%), a wider cell (where the site was the same) by 0.03 eV (2.3%), and more held layers by 0.09 eV (7.4%), where the percentages are of those energies' mean size. Its outer atoms shift off their symmetric places, in patterns that lie within 0.02 eV a cell of one another. The film is taken to be this form of the crystal, though it may grow in another, or be amorphous.", "method": "Plane-wave PAW DFT in our DFT code. rev-vdW-DF2 made the structures and vibrations, from starts that learned potentials proposed, and r²SCAN+rVV10, optB88-vdW and RPBE are single points on those structures. optB88-vdW is close kin to rev-vdW-DF2, so their agreement shows little, and RPBE has no dispersion, so it binds large fragments too weakly. A star marks what is adsorbed. Each fragment is alone in its cell on a clean face, where a film that grows is crowded and rough. Energies are electronic, with no zero-point energy unless they say so. The slab is Mo24Si60, with its lowest 48 atoms held, in a cell of 1.24 nm² by 25 Å, with a dipole correction. Its k-mesh is 2×2 shifted for structures and 3×3 for energies, which are extrapolated from a Gaussian smearing of 0.2 eV. Each energy had a search for lower electronic states. rev-vdW-DF2's also tested for a magnet, and the other methods have spin only where it found one. Wavenumbers are with the slab held still, so by the reduced mass the stretch of a bond to one of its atoms is too low, by up to about half where that atom is much the lighter. Reactants and products are each at their lowest found, and apart, from runs that aren't among those timed here. Atoms count as bonded within 1.22 times the sum of their covalent radii plus 0.1 Å, and hollows of different stacking aren't told apart.", "search": "The learned potential PET-MAD began 18 scans and 40 guesses with the bonds half made, and refined the lowest, which it also tried at 24 other places. Another learned potential climbed from 32 copies of the lowest tops. DFT tried 2 of the lowest paths, and a lower one may exist. Moves between sites and conformers are taken to be faster than the step. One calculator jumped between all these structures, which is the likely cause of any warning on its trajectory's energy.", "known_errors": ["Against 15 barriers of small molecules on Ru, Rh, Ir and NiAl, derived from measurements (three are those of functionals that match molecular beams, one of them RPBE), the mean absolute error was 0.41 eV (46% of the mean size) in rev-vdW-DF2, 0.50 (55%) in r²SCAN+rVV10, 0.35 (39%) in optB88-vdW and 0.16 (18%) in RPBE. On average rev-vdW-DF2 put the 7 from the gas 0.56 eV (77%) too low, the 5 splittings on the surface 0.29 eV (31%) too low and the 3 recombinations 0.28 eV (22%) too high. In rev-vdW-DF2, 29 differences between them of over 0.2 eV (0.87 on average) were 58% off, and 86% had the right sign. So rev-vdW-DF2 missed our pass mark (0.2 eV and 25%, with differences under 50% off and 85% right in sign). RPBE met it. Trends between faces are barely tested. No measured case had a halogen, a precursor or a large ligand, or was on Mo or a silicide.", "A random 162 steps were searched again on PET-MAD alone, about three times as hard and from another seed. In rev-vdW-DF2 its top was over 0.1 eV lower (about 14% of a typical barrier) in 24, and that much higher in 11. Only 10 of the lower ones were converged saddles that lead to the products, and those were at most 0.5 eV lower.", "As a test of the program alone, VASP made r²SCAN+rVV10 single points on the same structures for 1099 steps of smaller fragments without spin. Its barriers differed from our DFT code's by a mean 0.004 eV (0.6% of their mean size), and by at most 0.03."], "outcome": "The top is a saddle that was converged on DFT's forces, with a negative curvature along its mode. DFT relaxations from its two sides gave the structures before and after it. Those could stop at 0.05 eV/Å, so either may be a shelf and no true minimum.", "top_above_the_reactants_eV": {"rev-vdW-DF2": 0.21, "r²SCAN+rVV10": 0.27, "optB88-vdW": 0.24, "RPBE": 0.17, "range": "0.10 eV, 45% of their mean size (0.06 eV without RPBE)"}, "reaction_energy_eV": {"rev-vdW-DF2": -0.08, "r²SCAN+rVV10": -0.1, "optB88-vdW": -0.07, "RPBE": -0.3, "range": "0.23 eV, 167% of their mean size (0.03 eV without RPBE)", "signs": "agree"}, "rates": {"about": "By transition-state theory, at kT/h over the highest in free energy of the top and the two sides, with no tunnelling, diffusion or count of equivalent paths. Where two fragments meet, a constant is per site, and is to be multiplied by both coverages. The adsorbate's atoms vibrate harmonically on a rigid slab, with imaginary modes and those under 50 cm⁻¹ raised to that, which understates the entropy of what is loosely bound.", "°C": [200, 300, 400], "forward": {"rev-vdW-DF2_zero_point_change_to_the_top_eV": -0.03, "rev-vdW-DF2_prefactor_over_the_top_at_300_°C_per_s": "4.2e+12", "log10_rate_constant_per_s": {"rev-vdW-DF2": [10.6, 11.0, 11.3], "r²SCAN+rVV10": [10.0, 10.5, 10.9], "optB88-vdW": [10.3, 10.8, 11.1], "RPBE": [11.0, 11.3, 11.5], "range": [1.0, 0.8, 0.6], "range_without_RPBE": [0.6, 0.5, 0.4]}}, "backward": {"rev-vdW-DF2_zero_point_change_to_the_top_eV": -0.01, "rev-vdW-DF2_prefactor_over_the_top_at_300_°C_per_s": "1.4e+12", "log10_rate_constant_per_s": {"rev-vdW-DF2": [9.2, 9.7, 10.1], "r²SCAN+rVV10": [8.3, 9.0, 9.5], "optB88-vdW": [8.9, 9.5, 9.9], "RPBE": [7.2, 8.1, 8.7], "range": [2.0, 1.6, 1.4], "range_without_RPBE": [0.9, 0.7, 0.6]}}}, "in_rev-vdW-DF2": {"apart": {"SiCl2N(CH3)2*": "N to 1 Si; Si to 1 Mo and 1 Si", "SiClN(CH3)2*": "N to 1 Si; Si to 1 Mo and 2 Si", "Cl*": "Cl to 1 Si"}, "along_the_path": {"before": {"eV_against_the_top_on_the_structures_mesh": -0.21, "parting_Si10–Cl12_Å": 2.12, "bonded": "N to 1 Si; Si to 1 Mo and 2 Si"}, "top": {"eV_against_the_top_on_the_structures_mesh": 0.0, "parting_Si10–Cl12_Å": 2.43, "bonded": "N to 1 Si; Si to 1 Mo and 3 Si; Cl to 1 Si"}, "after": {"eV_against_the_top_on_the_structures_mesh": -0.38, "parting_Si10–Cl12_Å": 3.51, "bonded": "N to 1 Si; Si to 1 Mo and 2 Si; Cl to 1 Si"}}, "at_the_top": {"bonds_to_the_slab_Å": {"N5–Si(s)": [2.02], "Si10–Mo(s)": [2.41], "Si10–Si(s)": [2.69, 2.77, 2.87], "Cl12–Si(s)": [2.4]}, "own_bonds_Å": {"C1–N5": 1.49, "N5–C6": 1.49, "N5–Si10": 1.89, "Si10–Cl11": 2.1, "Si10–Cl12": 2.43}, "bader_charge_e": -0.61, "bader_charges_e": {"C1": 0.28, "N5": -1.49, "C6": 0.28, "Si10": 1.53, "Cl11": -0.74, "Cl12": -0.66}, "work_function_eV": {"clean": 4.58, "with_it": 3.97}, "d_band_centre_of_the_bonded_atoms_when_clean_eV": -0.28, "largest_move_of_a_slab_atom_Å": 0.3, "wavenumbers_cm-1": "59i 63 77 86 138 140 173 201 204 217 240 252 279 323 374 448 517 528 874 1001 1073 1095 1143 1205 1385 1412 1419 1425 1440 1446 2930 2936 3002 3014 3024 3027", "structure_Å": "C1 0.00 0.00 2.60; H2 1.03 0.38 2.72; H3 -0.57 0.70 1.98; H4 -0.48 -0.09 3.59; N5 0.06 -1.33 1.94; C6 0.87 -2.27 2.77; H7 1.90 -1.88 2.85; H8 0.89 -3.26 2.30; H9 0.42 -2.35 3.77; Si10 -1.55 -2.03 1.26; Cl11 -2.99 -1.17 2.51; Cl12 -1.92 -4.20 2.29; Si(s) 0.80 -1.17 0.07; Mo(s) -1.27 -2.51 -1.09; Si(s) -2.07 -0.07 -0.51; Si(s) -2.52 -4.41 -0.02"}}, "run_times": ["a search for a fragment's poses with the learned potential PET-MAD (96 atoms): 840 s on 16 vCPUs (AMD EPYC).", "a search for a step's saddles with the learned potential PET-MAD (96 atoms): 865 s on 16 vCPUs (AMD EPYC).", "rev-vdW-DF2 search for a saddle and its ends in our DFT code, with the learned potential PET-MAD choosing the steps (96 atoms): 746 s on 16 vCPUs (AMD EPYC).", "rev-vdW-DF2 relaxation of a slab in our DFT code (84 atoms): 23 s on 16 vCPUs (AMD EPYC).", "rev-vdW-DF2 single point on a slab in our DFT code, with a search for lower electronic states, 3 runs (84 to 96 atoms): 16 to 328 s each on 16 vCPUs (AMD EPYC).", "r²SCAN+rVV10 single point on a slab in our DFT code, with a search for lower electronic states, 2 runs (84 to 96 atoms): 92 to 150 s each on 16 vCPUs (AMD EPYC).", "optB88-vdW single point on a slab in our DFT code, with a search for lower electronic states, 2 runs (84 to 96 atoms): 29 to 53 s each on 16 vCPUs (AMD EPYC).", "RPBE single point on a slab in our DFT code, with a search for lower electronic states, 2 runs (84 to 96 atoms): 41 to 46 s each on 16 vCPUs (AMD EPYC).", "searches for saddles and their ends with a learned potential, and not DFT (96 atoms): 28 s on one shared H100.", "rev-vdW-DF2 force constants of an adsorbate by finite differences in our DFT code, 2 runs (96 atoms): 579 to 726 s each on 16 vCPUs (AMD EPYC)."]}